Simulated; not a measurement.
{"material": "amorphous Al₅₀Hf₅₀ oxynitride with 18% N", "nominal_atomic_percent": {"Al": 19.19, "Hf": 19.19, "N": 11.09, "O": 50.53}, "how_its_cells_were_made": "The learned potential PET-MAD-S 1.6 cooled 6 melts of about 99 atoms (starting temperature 3900 to 4400 K) at 86 to 97 K/ps, with its pressure corrected to DFT's, to 45% of their starting temperature, and then to 300 K in a few ps. VASP, in r²SCAN+rVV10 without spin, then relaxed each glass's atoms and volume at 0 K. Springs kept the hot anions from pairing. So fast a quench leaves more disorder than a real glass has, and the composition may really crystallise or unmix.", "cell": "Number 5 of 6. One cell's values scatter about the glass's.", "atoms_in_the_cell": {"Al": 19, "Hf": 19, "N": 11, "O": 50}, "structure": {"method": "A learned potential's quench, last relaxed in r²SCAN+rVV10 by our DFT code.", "cubic_cell_side_angstrom": 10.579, "positions_angstrom": {"Al": [[4.89, 4.42, 3.81], [7.03, 7.24, 10.05], [4.5, 8.24, 1.12], [6.39, 10.15, 0.49], [3.01, 5.37, 1.4], [9.89, 6.85, 9.43], [4.75, 9.65, 3.81], [6.27, 2.03, 4.48], [2.82, 4.97, 6.08], [5.73, 5.27, 0.74], [7.57, 4.76, 5.56], [0.4, 7.23, 1.9], [8.32, 7.48, 4.73], [1.91, 4.29, 9.11], [4.55, 2.23, 9.6], [9.46, 0.22, 10.42], [10.57, 0.52, 7.55], [0.73, 5.19, 3.59], [2.92, 9.82, 6.08]], "Hf": [[1.75, 1.16, 10.57], [4.55, 9.54, 8.64], [10.56, 5.9, 6.77], [10.04, 2.26, 2.61], [7.37, 10.03, 6.29], [10.44, 9.75, 4.55], [9.45, 3.36, 9.72], [7.35, 1.85, 8.11], [3.22, 1.9, 7.17], [8.15, 4.95, 2.44], [9.22, 2.21, 5.57], [1.52, 8.73, 9.45], [7.51, 10.34, 2.89], [2.63, 7.33, 4.25], [5.01, 2.42, 1.71], [2.53, 2.27, 3.65], [2.13, 10.11, 2.5], [5.32, 6.9, 6.14], [5.55, 4.56, 8.37]], "N": [[4.09, 5.88, 4.67], [5.14, 3.65, 0.03], [0.87, 0.8, 3.6], [1.38, 5.87, 5.16], [7.37, 1.72, 6.0], [5.69, 9.52, 2.14], [9.41, 10.44, 6.24], [0.9, 3.46, 3.27], [3.02, 1.5, 1.67], [1.64, 9.87, 0.63], [0.18, 10.37, 9.17]], "O": [[7.35, 6.22, 0.99], [9.93, 6.04, 2.74], [5.85, 6.02, 9.62], [3.31, 0.95, 9.19], [9.9, 5.16, 8.96], [9.12, 3.73, 1.11], [3.54, 8.58, 10.19], [10.38, 1.36, 0.86], [6.21, 10.54, 4.58], [6.11, 4.42, 2.38], [4.47, 6.44, 1.3], [0.21, 7.47, 0.22], [8.41, 7.66, 9.21], [6.23, 3.81, 4.94], [0.87, 2.91, 9.6], [2.97, 3.2, 5.63], [2.71, 9.13, 7.81], [3.38, 3.38, 8.65], [9.22, 4.36, 6.11], [3.47, 8.52, 2.68], [2.21, 5.25, 10.48], [3.39, 0.18, 4.23], [6.68, 10.43, 8.09], [1.59, 0.83, 6.74], [1.62, 8.93, 5.27], [8.71, 3.43, 3.78], [4.66, 2.46, 3.81], [8.66, 8.87, 3.7], [8.43, 1.49, 9.76], [1.85, 6.25, 2.48], [3.58, 4.08, 2.49], [5.52, 1.0, 10.57], [7.63, 5.96, 4.22], [5.97, 8.66, 10.28], [7.54, 3.73, 8.76], [4.15, 5.51, 7.24], [0.71, 8.56, 2.97], [8.99, 0.87, 3.82], [6.7, 5.55, 6.87], [4.17, 8.53, 5.2], [8.14, 10.15, 0.91], [5.4, 2.4, 8.0], [0.48, 7.35, 8.2], [9.71, 7.36, 5.7], [1.58, 4.78, 7.45], [6.74, 1.68, 2.67], [6.97, 8.14, 5.65], [5.23, 8.05, 7.7], [4.26, 0.25, 6.8], [9.64, 2.13, 7.59]]}}, "density": {"method": "The volume that VASP's r²SCAN+rVV10 gave after the learned potential's quench.", "known_error": "It was 4% from the measured density (root mean square) in 45 oxide glasses and dense films.", "g_per_cm3": 6.81}, "thermal_conductivity": {"method": "Calculated by the harmonic theory of Allen and Feldman, in r²SCAN+rVV10 without spin, by our plane-wave PAW DFT code. That relaxed the cell's atoms again at its volume, to 0.003 eV/Å, and found its force constants by perturbation theory, at 500 eV and Γ. They were interpolated to 4×4×4 wavevectors, with the long-ranged forces of the Born charges. A mode's diffusivity sums its couplings to the others by the heat flux, and we gave that sum's delta function a Gaussian's standard deviation of 1.3 meV, which is four spacings of the lower half of the modes. The modes have Bose–Einstein statistics, and the structure is frozen at every temperature. Anharmonicity, the long free paths of sound waves, any electrons' heat and a film's interfaces are left out.", "known_error": "It usually reads low, and it failed its check on films. For about 55 bulk oxide glasses at room temperature, it gave a median 0.8 of the measured value, and 0.65 to 1.1 for eight in ten. About a quarter of those were measured as diffusivities, which we multiplied by our own heat capacities. For 19 oxide and nitride films the median was 0.8 too, but that range was 0.5 to 1.6, and it predicted the changes between one laboratory's films no better than assuming none. In–Zn and In–Ga–Zn oxides read 0.45 to 0.75, and no oxide of Hf or Zr could be checked. Other temperatures are nearly unchecked, and the cold values can be much lower still, as Si₃N₄'s was at 100 K.", "at_300_k_w_per_m_k": 0.816, "along_x_y_and_z_at_300_k_w_per_m_k": [0.829, 0.82, 0.8], "by_temperature_w_per_m_k": {"100 K": 0.346, "150 K": 0.509, "200 K": 0.641, "250 K": 0.741, "300 K": 0.816, "400 K": 0.913, "500 K": 0.969, "600 K": 1.0}}, "dielectric_response": {"method": "Perturbation theory in r²SCAN+rVV10 by our DFT code, on a shifted 2×2×2 mesh, with the ions' part from the harmonic modes at Γ. One soft mode can dominate that part in a cell.", "known_error": "These weren't themselves checked against measurements. In 356 oxide cells both constants were a median 2% above those of a method in VASP, whose static constant erred by about 25% against measured oxides. That one was 1.6 to 1.8 times too high for five of nine films with much La or Zr, and only 0.4 to 0.6 of the four highest measured constants, those of Nb₂O₅, SrTa₂O₆, LaLuO₃ and a bismuth borate.", "electronic_dielectric_constant": 4.07, "static_dielectric_constant": 15.6, "mean_born_charges_e": {"Al": 2.88, "Hf": 4.66, "N": -2.72, "O": -2.27}}, "run_times": ["r²SCAN+rVV10 relaxation, perturbation theory with a field and Allen–Feldman sums in our DFT code (99 atoms): 698 s on 16 vCPUs (AMD EPYC)."]}